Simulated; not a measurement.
{"material": "amorphous Ta₀.₆Zn₀.₄O₁.₆₃N₀.₁₈ on Ge", "family": "amorphous insulators on silicon, germanium and other cubic channels", "design": {"channel": "Ge", "host": "Ta", "guest": "Zn", "share": 0.4, "nitrogen": 0.1}, "what": "one cell of amorphous Ta₀.₆Zn₀.₄O₁.₆₃N₀.₁₈", "formula": "Ta23Zn15N7O62", "method": "Quenched from the melt with the learned potential PET-MAD, which also gave the vibrations, and relaxed with its cell in r²SCAN (our DFT code). The gap with vibrations is from one snapshot, so its difference from the gap at rest is noisy. A gap is at Γ. It passes over one filled level for every 20 anions, and up to as many empty ones that are spread over fewer than ten atoms. The optical permittivity is from r²SCAN in VASP.", "check_against_measurements": {"summary": "This method failed its check, against internal photoemission from one group on 12 channels and photoemission from seven groups on silicon. Between channels, a change in the insulator's conduction edge over the channel's valence edge was 0.68 eV off (root mean square), where 0.5 was allowed and predicting no change gives 0.70. A change of insulator was 0.69 eV off for electrons, against 0.64, and 0.87 for holes, against 0.92. Without silica, both were about twice as far off as predicting no change. Against internal photoemission, the conduction edges of insulators other than silica lay 0.5 eV too low on silicon, on average, and 0.5 eV too high on germanium. Barriers for holes were 0.7 eV too high on average, and Al₂O₃'s and HfO₂'s on silicon 0.9 to 2.3 eV too high. Nine of the alloy channels weren't compared, SiGe among them. The channel's gap, which the barrier for electrons subtracts, is unchecked, as are the density, the permittivity and the bonds.", "properties": {}}, "caveats": ["By our own rule, a cell is partly crystallised if its cations' strongest Bragg peak is over half a perfect crystal's. Glassy ones have 0.15 to 0.4 of it, and some lie between.", "The hybrid's gaps of these glasses can miss those of real films by about 2 eV either way. Silica's is 9.9 eV against a measured 8.9 (Afanas'ev and Stesmans, 2000)."], "quench_ps": 14.7, "partly_crystallised": false, "density_g_cm3": 6.794, "optical_permittivity_zz": 4.243, "gap_ev": {"r2scan": 3.598, "hse06": 4.572, "dielectric_dependent_pbe0": 5.209, "dielectric_dependent_pbe0_with_vibrations": 4.951}, "cations": {"Ta": {"anions_around": 5.522, "median_bond_angstrom": 1.963}, "Zn": {"anions_around": 3.8, "median_bond_angstrom": 1.981}}, "largest_force_left_ev_angstrom": 0.039, "structure_from_learned_potential": {"lattice_angstrom": [[11.435, 0.0, 0.0], [0.0, 11.435, 0.0], [0.0, 0.0, 11.435]], "sites_fractional": [["O", 0.2692, 0.3863, 0.474], ["O", 0.5571, 0.8903, 0.6822], ["O", 0.8995, 0.9383, 0.7511], ["O", 0.5156, 0.1871, 0.7421], ["N", 0.9173, 0.5441, 0.2621], ["O", 0.6541, 0.5898, 0.3602], ["Ta", 0.2836, 0.1517, 0.0382], ["Ta", 0.1462, 0.2249, 0.2831], ["Zn", 0.6228, 0.3422, 0.3015], ["Ta", 0.005, 0.5106, 0.1178], ["Ta", 0.0859, 0.2836, 0.5936], ["Ta", 0.4292, 0.825, 0.349], ["Ta", 0.3, 0.5429, 0.4164], ["N", 0.6833, 0.6023, 0.9024], ["O", 0.0237, 0.3947, 0.9823], ["O", 0.981, 0.0975, 0.9248], ["Ta", 0.9654, 0.998, 0.2895], ["O", 0.4102, 0.6657, 0.378], ["O", 0.8205, 0.7302, 0.3843], ["Zn", 0.5095, 0.0817, 0.2722], ["O", 0.7007, 0.8516, 0.8894], ["O", 0.4634, 0.5252, 0.8284], ["Zn", 0.8866, 0.3064, 0.2729], ["Ta", 0.405, 0.3967, 0.1775], ["O", 0.9763, 0.1639, 0.2942], ["O", 0.1528, 0.5999, 0.4264], ["O", 0.0954, 0.4254, 0.6881], ["O", 0.3204, 0.3193, 0.0632], ["N", 0.5599, 0.3194, 0.1429], ["Zn", 0.3226, 0.6179, 0.8643], ["Zn", 0.2448, 0.0413, 0.456], ["Ta", 0.7658, 0.6123, 0.238], ["O", 0.4415, 0.9348, 0.9267], ["Zn", 0.9284, 0.8094, 0.498], ["O", 0.0279, 0.7697, 0.6226], ["N", 0.5268, 0.9194, 0.2353], ["O", 0.5326, 0.2022, 0.3747], ["O", 0.3676, 0.1439, 0.5358], ["Ta", 0.3016, 0.8692, 0.8837], ["O", 0.7951, 0.5607, 0.5739], ["O", 0.013, 0.9314, 0.4266], ["N", 0.7469, 0.7522, 0.1373], ["Zn", 0.2817, 0.6615, 0.1401], ["Zn", 0.4004, 0.8576, 0.634], ["O", 0.2298, 0.2422, 0.6795], ["O", 0.7225, 0.0642, 0.7278], ["O", 0.8231, 0.2676, 0.1154], ["O", 0.3388, 0.7601, 0.7607], ["Ta", 0.074, 0.4822, 0.8375], ["O", 0.3166, 0.1685, 0.8794], ["O", 0.4465, 0.5328, 0.0745], ["Ta", 0.4109, 0.2882, 0.4555], ["O", 0.767, 0.82, 0.5874], ["O", 0.0608, 0.6439, 0.8298], ["Zn", 0.9358, 0.2514, 0.985], ["N", 0.9828, 0.1864, 0.6761], ["O", 0.7498, 0.2661, 0.6175], ["O", 0.8951, 0.595, 0.028], ["O", 0.6488, 0.4323, 0.724], ["O", 0.295, 0.5166, 0.244], ["O", 0.4635, 0.4203, 0.3496], ["Ta", 0.8901, 0.1053, 0.784], ["O", 0.4035, 0.1005, 0.1305], ["O", 0.9853, 0.3761, 0.4899], ["O", 0.5984, 0.637, 0.6339], ["O", 0.1418, 0.1932, 0.4566], ["O", 0.2255, 0.4871, 0.8833], ["Ta", 0.3551, 0.1454, 0.7177], ["Ta", 0.4939, 0.5141, 0.6682], ["Ta", 0.6675, 0.2594, 0.7527], ["Zn", 0.5124, 0.9646, 0.0681], ["O", 0.6398, 0.0847, 0.0596], ["O", 0.6879, 0.5132, 0.1238], ["Ta", 0.5877, 0.4971, 0.9891], ["Zn", 0.0182, 0.509, 0.3937], ["O", 0.4835, 0.3632, 0.584], ["Ta", 0.6927, 0.6952, 0.4893], ["O", 0.5773, 0.8012, 0.4401], ["Ta", 0.6771, 0.2368, 0.0424], ["O", 0.604, 0.3434, 0.9198], ["O", 0.0652, 0.3689, 0.2372], ["O", 0.84, 0.7103, 0.7768], ["Ta", 0.7935, 0.7323, 0.9755], ["O", 0.932, 0.8204, 0.9516], ["O", 0.3053, 0.8053, 0.2332], ["Ta", 0.7712, 0.5596, 0.745], ["O", 0.1284, 0.8827, 0.8392], ["N", 0.7828, 0.2203, 0.8758], ["O", 0.1401, 0.1822, 0.1171], ["O", 0.3098, 0.2694, 0.2882], ["O", 0.7673, 0.3676, 0.3629], ["O", 0.3497, 0.9038, 0.4719], ["O", 0.3679, 0.5675, 0.5812], ["Zn", 0.6902, 0.8821, 0.2285], ["O", 0.3165, 0.9885, 0.7239], ["O", 0.8083, 0.9803, 0.2806], ["O", 0.0347, 0.9239, 0.1596], ["Ta", 0.0024, 0.7933, 0.7767], ["Zn", 0.208, 0.9274, 0.1809], ["Ta", 0.7065, 0.8978, 0.7289], ["O", 0.2975, 0.7399, 0.9864], ["O", 0.2244, 0.985, 0.0151], ["O", 0.8889, 0.4686, 0.7948], ["Zn", 0.8138, 0.3882, 0.5211], ["O", 0.1888, 0.0514, 0.2965], ["O", 0.1232, 0.6102, 0.1133], ["Zn", 0.0425, 0.9519, 0.9908]]}, "structure_after_r2scan": {"lattice_angstrom": [[11.645, -0.061, -0.089], [-0.061, 11.619, 0.117], [-0.089, 0.117, 11.26]], "sites_fractional": [["O", 0.2867, 0.3908, 0.4577], ["O", 0.5621, 0.8728, 0.6861], ["O", 0.9017, 0.9368, 0.7595], ["O", 0.5094, 0.1874, 0.733], ["N", 0.9298, 0.5509, 0.2922], ["O", 0.6764, 0.5836, 0.3624], ["Ta", 0.278, 0.1447, 0.0342], ["Ta", 0.149, 0.2382, 0.2901], ["Zn", 0.6312, 0.3991, 0.2884], ["Ta", 0.0084, 0.5169, 0.1455], ["Ta", 0.0748, 0.2802, 0.6098], ["Ta", 0.4359, 0.8197, 0.3374], ["Ta", 0.3184, 0.5392, 0.3895], ["N", 0.6884, 0.5989, 0.9123], ["O", 0.0101, 0.4023, 0.0054], ["O", 0.9629, 0.0963, 0.936], ["Ta", 0.9691, 0.0058, 0.2901], ["O", 0.4199, 0.6604, 0.3146], ["O", 0.8173, 0.7428, 0.3768], ["Zn", 0.5274, 0.0876, 0.2505], ["O", 0.7017, 0.8554, 0.8989], ["O", 0.4329, 0.5167, 0.7909], ["Zn", 0.8534, 0.2673, 0.2863], ["Ta", 0.4053, 0.3909, 0.157], ["O", 0.9808, 0.1712, 0.2761], ["O", 0.1765, 0.5976, 0.4109], ["O", 0.0957, 0.4019, 0.7242], ["O", 0.3267, 0.3083, 0.044], ["N", 0.5679, 0.331, 0.1292], ["Zn", 0.3268, 0.6109, 0.8714], ["Zn", 0.2717, 0.0289, 0.4411], ["Ta", 0.7917, 0.6294, 0.2418], ["O", 0.4309, 0.9317, 0.926], ["Zn", 0.9212, 0.8203, 0.4969], ["O", 0.0171, 0.7655, 0.6214], ["N", 0.5331, 0.9182, 0.2363], ["O", 0.531, 0.2012, 0.3622], ["O", 0.3637, 0.1463, 0.5245], ["Ta", 0.295, 0.8618, 0.8799], ["O", 0.7972, 0.5633, 0.5765], ["O", 0.0089, 0.942, 0.4333], ["N", 0.7481, 0.7658, 0.1389], ["Zn", 0.2729, 0.6731, 0.1487], ["Zn", 0.4078, 0.8506, 0.634], ["O", 0.222, 0.2257, 0.6748], ["O", 0.7242, 0.0452, 0.7139], ["O", 0.8245, 0.2583, 0.1123], ["O", 0.3347, 0.7574, 0.7599], ["Ta", 0.0644, 0.4817, 0.8596], ["O", 0.318, 0.154, 0.8745], ["O", 0.4542, 0.5233, 0.0491], ["Ta", 0.4214, 0.2854, 0.4402], ["O", 0.7665, 0.8229, 0.5756], ["O", 0.0419, 0.64, 0.8318], ["Zn", 0.9809, 0.2325, 0.0364], ["N", 0.9696, 0.1809, 0.6815], ["O", 0.7465, 0.2703, 0.6263], ["O", 0.8804, 0.5988, 0.0718], ["O", 0.6469, 0.4397, 0.7206], ["O", 0.2979, 0.5069, 0.2137], ["O", 0.4674, 0.4216, 0.3305], ["Ta", 0.8741, 0.1001, 0.7889], ["O", 0.3921, 0.0895, 0.1312], ["O", 0.9836, 0.391, 0.5177], ["O", 0.6098, 0.6399, 0.6416], ["O", 0.1254, 0.2223, 0.4541], ["O", 0.2099, 0.5037, 0.9121], ["Ta", 0.3515, 0.1381, 0.7101], ["Ta", 0.4997, 0.5147, 0.6488], ["Ta", 0.653, 0.2688, 0.7521], ["Zn", 0.5048, 0.9561, 0.0674], ["O", 0.626, 0.089, 0.0869], ["O", 0.6903, 0.5167, 0.1535], ["Ta", 0.6063, 0.4893, 0.0114], ["Zn", 0.035, 0.5157, 0.4208], ["O", 0.4928, 0.3638, 0.5697], ["Ta", 0.6954, 0.6903, 0.4911], ["O", 0.5669, 0.7758, 0.4437], ["Ta", 0.6819, 0.2297, 0.0368], ["O", 0.617, 0.3515, 0.9164], ["O", 0.0802, 0.38, 0.2436], ["O", 0.8247, 0.7205, 0.7728], ["Ta", 0.7889, 0.7368, 0.9801], ["O", 0.934, 0.8099, 0.9557], ["O", 0.2991, 0.8219, 0.2333], ["Ta", 0.7662, 0.5632, 0.751], ["O", 0.1262, 0.8757, 0.8355], ["N", 0.7533, 0.1977, 0.8753], ["O", 0.1366, 0.1915, 0.1088], ["O", 0.3135, 0.2678, 0.2771], ["O", 0.7587, 0.3484, 0.3749], ["O", 0.3627, 0.8933, 0.4683], ["O", 0.3988, 0.5832, 0.5382], ["Zn", 0.6965, 0.8929, 0.2284], ["O", 0.3191, 0.9824, 0.7129], ["O", 0.8136, 0.9946, 0.2771], ["O", 0.031, 0.927, 0.1632], ["Ta", 0.9968, 0.7903, 0.7777], ["Zn", 0.2008, 0.9387, 0.1841], ["Ta", 0.7107, 0.885, 0.7277], ["O", 0.2954, 0.7371, 0.9882], ["O", 0.2117, 0.9852, 0.0115], ["O", 0.8829, 0.4748, 0.8034], ["Zn", 0.8146, 0.3941, 0.5273], ["O", 0.1804, 0.0609, 0.304], ["O", 0.1146, 0.626, 0.1293], ["Zn", 0.0349, 0.9482, 0.9876]]}, "run_times": ["r²SCAN and HSE06 on the channel's crystal in our DFT code (8 atoms): 44 s on 16 vCPUs (Intel Xeon).", "melt, quench and vibrations of the glass with PET-MAD, 6 runs (107 atoms): 2,557 to 2,796 s each on 4 vCPUs (AMD EPYC).", "r²SCAN relaxation of the glass in our DFT code, 6 runs (107 atoms): 301 to 805 s each on 16 vCPUs (AMD EPYC, Intel Xeon).", "levels of the glass in our DFT code, once with HSE06 and twice with dielectric-dependent PBE0, 6 runs (107 atoms): 282 to 691 s each on 16 vCPUs (AMD EPYC, Intel Xeon).", "melt and quench of the insulator on the channel with PET-MAD, 10 runs (235 atoms): 1,018 to 1,513 s each on 16 vCPUs (AMD EPYC).", "r²SCAN relaxation of the stack in our DFT code, 10 runs (235 atoms): 242 to 558 s each on 16 vCPUs (AMD EPYC, Intel Xeon)."]}